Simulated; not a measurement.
{"property": "hyperfine couplings of a paramagnetic defect, as ESR and ENDOR would see them", "host": "cubic BN", "formula": "BN", "defect": "C on a site of B next to C on a site of N", "symbol": "C_B–C_N", "charge": 1, "spin_S": "1/2", "method": "Every coupling is calculated by DFT, and not measured, in the plane-wave PAW program VASP 6.6.1 (a patched build), with the tensors as in Szász, Hornos, Marsman and Gali (Phys. Rev. B 88, 075202). Each is under its method's name: the screened hybrid HSE06; DD-PBE0, an unscreened hybrid with a share of 1/ε∞ = 0.224 of exact exchange (with ε∞ from r²SCAN in our DFT code); the meta-GGA r²SCAN; or the GGA PBEsol. With less exact exchange a trapped carrier tends to spread further. The cell has 216 sites, on r²SCAN's lattice from our DFT code, with the Γ point alone, a cutoff of 400 eV and the PAW files B, C and N. The starting structure and the spin came from an earlier search over sites, shapes and spins, in r²SCAN and HSE06 in our DFT code. HSE06 relaxed it at that spin, aiming at forces under 0.05 eV/Å. Each method was then made self-consistent at that one structure and spin, from HSE06's orbitals. The contact term includes VASP's perturbative term for the core's polarisation at B, C and N, which VASP finds with a GGA's potential in every method. The calculation is scalar-relativistic, with no spin–orbit coupling, and so has no g shift and no orbital term. It has no vibrations either. Nuclear spins, moments and abundances are from EasySpin's table, after Stone (IAEA INDC(NDS)-0658 and 0650).", "lab_check": "For nuclei other than transition-metal guests' own, the method passed its check against 73 measured couplings of 45 centres: HSE06's median error in a coupling's size was 7%, with 65 within 30%. DD-PBE0's was 7%, r²SCAN's 10% and PBEsol's 19%. HSE06's median error in 16 measured quadrupole couplings' sizes was 8%, and 58 of 71 centres had the point group of their source's model. Signs weren't checked, and many of the measured values were read from abstracts or from others' tables. Another 8 measured centres have no finished calculation.", "known_error": "In tests in HSE06 on a few centres, the largest coupling of the atom with the most spin changed by up to 7% in a cell twice as large (5 centres, in SiC, AlN, Si₃N₄ and HfO₂), by up to 3% with a higher cutoff and finer grids (9 centres), and by under 1% when relaxed further (10). In the first two of those tests, weaker couplings changed by up to 11% and 6%. All of those were at the Γ point. For five more centres in smaller cells of InGaZnO₄, In₂O₃ and ZnO, three of them at a mean-value point, the higher cutoff and finer grids changed none by over 4%. In narrower gaps the spin reaches further, and the errors are larger: for Se⁺ in Si, in PBEsol, 512 sites on a mesh changed the nearest Si's coupling by about 20%, and a weaker one by over a factor of two. Each PAW file was tested on a few small radicals or free ions, against all-electron X2C in PySCF in the same functional, with the coupling's operator by our own code. Each isotope below has VASP's error in a for the worst test with s-like spin, and for the worst with pure p or d spin, whose a comes from polarisation alone, where there was such a test. Those errors are percentages of the all-electron HSE06 value, and a positive one lies on the side away from zero. With p or d spin, much of r²SCAN's and PBEsol's difference from HSE06 in a is this error in the core's treatment, so b and the atoms' spins compare the functionals more fairly. The field gradients weren't tested in that way. Quadrupole couplings of B, Zn, Ga, Ge and In may be somewhat off. Searching 61 defects again, with three times the random moves, found a lower state at 7 of their 183 stable charges (4%).", "definitions": "Couplings are for H = S·A·I, with the state's whole spin S, and include the sign of the isotope's magnetic moment. The isotropic part a is the contact term. The axial part b is half of the dipolar principal value of largest size, so an axial tensor has a + 2b along its axis and a − b across it. At g = 2, 28.0 MHz splits a line by 1 mT. Vzz is the electric field gradient's principal value of largest size, and η is |Vxx − Vyy|/|Vzz|. In the methods other than HSE06, b and Vzz are from the principal values whose axes lie nearest to HSE06's. An atom's spin is the net spin, in electrons, of all the space that is nearer to it than to any other atom, so a vacancy's is shared among its neighbours. The parts by angular momentum are those within its PAW sphere, which misses much of a diffuse orbital and can take in some of a neighbour's. Places are in Å from the defect's middle. They and the axes are in the Cartesian frame of the primitive cell below. A small v is a vacancy.", "structure_in_HSE06": {"in_words": "One C lies on a 4-fold site of N, with 1 C at 1.50 Å and 3 B at 1.59 to 1.72 Å. One C lies on a 4-fold site of B, with 1 C at 1.50 Å and 3 N at 1.51 to 1.52 Å. Those two atoms are 1.50 Å apart.", "atoms_as_element_x_y_z_spin": ["C -0.42 0.45 -0.42 0.31", "C 0.42 -0.45 0.42 0.00", "N 1.30 -1.33 -0.45 0.01", "N -0.45 -1.33 1.30 0.01", "N 1.30 0.42 1.30 0.03", "B 0.43 1.35 -1.42 0.01", "B -1.43 1.35 0.43 0.01", "B -1.44 -0.48 -1.44 0.10"]}, "spin_on_all_atoms_by_element": {"HSE06": {"B": 0.15, "C": 0.31, "N": 0.54}, "DD-PBE0": {"B": 0.15, "C": 0.3, "N": 0.54}, "r²SCAN": {"B": 0.1, "C": 0.24, "N": 0.66}, "PBEsol": {"B": 0.14, "C": 0.19, "N": 0.66}}, "isotopes": {"¹³C": {"I": "1/2", "γ/2π_MHz/T": 10.708, "natural_abundance_percent": 1.07, "tests_on_radicals": {"with s-like spin": {"all_electron_a_in_HSE06_MHz": 288, "VASP's_error_percent": {"HSE06": 1, "r²SCAN": 9, "PBEsol": 5}}, "with pure p spin": {"all_electron_a_in_HSE06_MHz": 83.2, "VASP's_error_percent": {"HSE06": 5, "r²SCAN": 40, "PBEsol": 19}}, "VASP's_error_in_b_in_HSE06_percent": 3}}, "¹¹B": {"I": "3/2", "γ/2π_MHz/T": 13.663, "Q_barn": 0.04059, "natural_abundance_percent": 80.1, "tests_on_radicals": {"with s-like spin": {"all_electron_a_in_HSE06_MHz": 375, "VASP's_error_percent": {"HSE06": 1, "r²SCAN": 2, "PBEsol": 4}}, "with pure p spin": {"all_electron_a_in_HSE06_MHz": -22.0, "VASP's_error_percent": {"HSE06": 99, "r²SCAN": -81, "PBEsol": 5}}, "VASP's_error_in_b_in_HSE06_percent": 2}}, "¹⁴N": {"I": "1", "γ/2π_MHz/T": 3.078, "Q_barn": 0.02044, "natural_abundance_percent": 99.632, "tests_on_radicals": {"with s-like spin": {"all_electron_a_in_HSE06_MHz": 127, "VASP's_error_percent": {"HSE06": 2, "r²SCAN": 13, "PBEsol": 5}}, "with pure p spin": {"all_electron_a_in_HSE06_MHz": 26.2, "VASP's_error_percent": {"HSE06": 6, "r²SCAN": 67, "PBEsol": 22}}, "VASP's_error_in_b_in_HSE06_percent": 3}}}, "about_the_shells": "No symmetry was imposed on the runs. The approximate point group has those of the crystal's operations that keep the nearby atoms within 0.07 Å (0.2 Å in a flexible network, if its bonds match), and the main spins and their couplings within 15%, in HSE06 or on a mesh if one was run. Spins and tensors are averaged over it, since the supercell and its k-point often have less symmetry than the defect. Where they split like nuclei by more than that, the group found is too low. A shell is the nuclei of one element that lie about as far from the defect's middle and whose principal values match within about 5% of the largest, by symmetry or by chance. Its values are their mean, and its place, neighbours and axis are those of one of them. Only the defect's own atoms, those with the most spin and the most strongly coupled are given, and none that lies nearly as close to the defect's image in the next cell. The values are for one frozen structure, whose spin can be gathered on fewer atoms than ESR finds. A real centre that hops or tunnels between like distortions shows their average, and one on another of the host's sites may differ.", "approximate_point_group": "Cs", "shells": [{"nucleus": "¹³C", "count": 1, "role": "the defect's own and the one with the most spin in HSE06", "place_Å": "-0.42 0.45 -0.42", "neighbours": "1 C at 1.50 Å and 3 B at 1.59 to 1.72 Å", "spin_on_each_atom": {"HSE06": 0.315, "DD-PBE0": 0.307, "r²SCAN": 0.241, "PBEsol": 0.191}, "spin_in_its_sphere_in_HSE06": {"s": 0.009, "p": 0.209}, "isotropic_a_MHz": {"HSE06": 15.9, "DD-PBE0": 14.8, "r²SCAN": 30.1}, "core's_part_of_a_in_HSE06_MHz": -42.5, "axial_b_MHz": {"HSE06": 37.9, "DD-PBE0": 36.9, "r²SCAN": 29.5, "PBEsol": 22.5}, "principal_values_in_HSE06_MHz": [91.7, -22.2, -21.9], "axis_of_b_in_HSE06": "0.45 0.77 0.45"}, {"nucleus": "¹³C", "count": 1, "role": "the defect's own", "place_Å": "0.42 -0.45 0.42", "from_the_nearest_atom_with_the_most_spin_Å": 1.5, "neighbours": "1 C at 1.50 Å and 3 N at 1.51 to 1.52 Å", "spin_on_each_atom": {"HSE06": -0.005, "DD-PBE0": -0.004, "r²SCAN": -0.005, "PBEsol": 0.0}, "spin_in_its_sphere_in_HSE06": {"s": -0.003, "p": -0.01}, "isotropic_a_MHz": {"HSE06": -16.6, "DD-PBE0": -16.0, "r²SCAN": -14.3, "PBEsol": -8.8}, "core's_part_of_a_in_HSE06_MHz": 1.81, "axial_b_MHz": {"HSE06": 0.74, "DD-PBE0": 0.72, "r²SCAN": 0.49, "PBEsol": 0.45}, "principal_values_in_HSE06_MHz": [-17.4, -17.3, -15.2], "axis_of_b_in_HSE06": "0.60 -0.53 0.60"}, {"nucleus": "¹¹B", "count": 1, "place_Å": "-1.44 -0.48 -1.44", "from_the_nearest_atom_with_the_most_spin_Å": 1.72, "neighbours": "3 N at 1.53 to 1.54 Å and 1 C at 1.72 Å", "spin_on_each_atom": {"HSE06": 0.099, "DD-PBE0": 0.097, "r²SCAN": 0.07, "PBEsol": 0.062}, "spin_in_its_sphere_in_HSE06": {"s": 0.004, "p": 0.072}, "isotropic_a_MHz": {"HSE06": 3.92, "DD-PBE0": 4.04, "r²SCAN": 4.16, "PBEsol": 5.22}, "core's_part_of_a_in_HSE06_MHz": -11.9, "axial_b_MHz": {"HSE06": 12.0, "DD-PBE0": 11.6, "r²SCAN": 8.87, "PBEsol": 7.06}, "principal_values_in_HSE06_MHz": [27.9, -8.18, -7.9], "axis_of_b_in_HSE06": "0.58 0.58 0.58", "quadrupole_coupling_eQVzz/h_MHz": {"HSE06": 0.95, "DD-PBE0": 0.91, "r²SCAN": 0.57, "PBEsol": 0.36}, "η_in_HSE06": 0.26}, {"nucleus": "¹⁴N", "count": 2, "place_Å": "-0.49 2.27 1.32", "from_the_nearest_atom_with_the_most_spin_Å": 2.52, "neighbours": "4 B at 1.55 to 1.59 Å", "spin_on_each_atom": {"HSE06": 0.057, "DD-PBE0": 0.056, "r²SCAN": 0.052, "PBEsol": 0.044}, "spin_in_its_sphere_in_HSE06": {"s": 0.003, "p": 0.045}, "isotropic_a_MHz": {"HSE06": 5.42, "DD-PBE0": 5.19, "r²SCAN": 5.83, "PBEsol": 2.89}, "core's_part_of_a_in_HSE06_MHz": -3.5, "axial_b_MHz": {"HSE06": 3.61, "DD-PBE0": 3.59, "r²SCAN": 3.29, "PBEsol": 2.77}, "principal_values_in_HSE06_MHz": [12.6, 1.82, 1.78], "axis_of_b_in_HSE06": "0.31 0.71 0.63", "quadrupole_coupling_eQVzz/h_MHz": {"HSE06": 0.45, "DD-PBE0": 0.44, "r²SCAN": 0.33, "PBEsol": 0.27}, "η_in_HSE06": 0.18}, {"nucleus": "¹¹B", "count": 2, "place_Å": "-1.43 1.35 0.43", "from_the_nearest_atom_with_the_most_spin_Å": 1.6, "neighbours": "3 N at 1.55 to 1.59 Å and 1 C at 1.60 Å", "spin_on_each_atom": {"HSE06": 0.012, "DD-PBE0": 0.012, "r²SCAN": 0.008, "PBEsol": 0.011}, "spin_in_its_sphere_in_HSE06": {"s": -0.001, "p": 0.006}, "isotropic_a_MHz": {"HSE06": -7.65, "DD-PBE0": -7.35, "r²SCAN": -8.65, "PBEsol": -3.35}, "core's_part_of_a_in_HSE06_MHz": -1.07, "axial_b_MHz": {"HSE06": 2.92, "DD-PBE0": 2.85, "r²SCAN": 2.2, "PBEsol": 1.75}, "principal_values_in_HSE06_MHz": [-11.1, -10.0, -1.81], "axis_of_b_in_HSE06": "-0.53 0.60 0.59", "quadrupole_coupling_eQVzz/h_MHz": {"HSE06": -0.89, "DD-PBE0": -0.91, "r²SCAN": -1.06, "PBEsol": -1.07}, "η_in_HSE06": 0.52}, {"nucleus": "¹⁴N", "count": 2, "place_Å": "-2.29 -1.34 -0.49", "from_the_nearest_atom_with_the_most_spin_Å": 2.59, "neighbours": "4 B at 1.54 to 1.59 Å", "spin_on_each_atom": {"HSE06": 0.051, "DD-PBE0": 0.05, "r²SCAN": 0.045, "PBEsol": 0.039}, "spin_in_its_sphere_in_HSE06": {"s": 0.002, "p": 0.041}, "isotropic_a_MHz": {"HSE06": 3.94, "DD-PBE0": 3.74, "r²SCAN": 4.7, "PBEsol": 1.98}, "core's_part_of_a_in_HSE06_MHz": -3.19, "axial_b_MHz": {"HSE06": 3.39, "DD-PBE0": 3.35, "r²SCAN": 2.98, "PBEsol": 2.5}, "principal_values_in_HSE06_MHz": [10.7, 0.58, 0.52], "axis_of_b_in_HSE06": "0.67 0.71 0.20", "quadrupole_coupling_eQVzz/h_MHz": {"HSE06": 0.49, "DD-PBE0": 0.48, "r²SCAN": 0.41, "PBEsol": 0.37}, "η_in_HSE06": 0.25}, {"nucleus": "¹⁴N", "count": 1, "place_Å": "1.30 0.42 1.30", "from_the_nearest_atom_with_the_most_spin_Å": 2.43, "neighbours": "1 C at 1.52 Å and 3 B at 1.58 to 1.60 Å", "spin_on_each_atom": {"HSE06": 0.03, "DD-PBE0": 0.029, "r²SCAN": 0.027, "PBEsol": 0.022}, "spin_in_its_sphere_in_HSE06": {"s": 0.001, "p": 0.024}, "isotropic_a_MHz": {"HSE06": 2.52, "DD-PBE0": 2.4, "r²SCAN": 3.18, "PBEsol": 1.52}, "core's_part_of_a_in_HSE06_MHz": -1.92, "axial_b_MHz": {"HSE06": 1.98, "DD-PBE0": 1.95, "r²SCAN": 1.76, "PBEsol": 1.45}, "principal_values_in_HSE06_MHz": [6.48, 0.6, 0.49], "axis_of_b_in_HSE06": "0.63 0.45 0.63", "quadrupole_coupling_eQVzz/h_MHz": {"HSE06": 2.89, "DD-PBE0": 2.87, "r²SCAN": 2.81, "PBEsol": 2.57}, "η_in_HSE06": 0.02}, {"nucleus": "¹⁴N", "count": 1, "place_Å": "-2.29 0.46 -2.29", "from_the_nearest_atom_with_the_most_spin_Å": 2.65, "neighbours": "4 B at 1.53 to 1.58 Å", "spin_on_each_atom": {"HSE06": 0.031, "DD-PBE0": 0.031, "r²SCAN": 0.029, "PBEsol": 0.027}, "spin_in_its_sphere_in_HSE06": {"s": 0.001, "p": 0.026}, "isotropic_a_MHz": {"HSE06": 1.39, "DD-PBE0": 1.3, "r²SCAN": 2.31, "PBEsol": 0.64}, "core's_part_of_a_in_HSE06_MHz": -2.02, "axial_b_MHz": {"HSE06": 2.16, "DD-PBE0": 2.16, "r²SCAN": 2.0, "PBEsol": 1.79}, "principal_values_in_HSE06_MHz": [5.72, -0.84, -0.71], "axis_of_b_in_HSE06": "0.62 0.49 0.62", "quadrupole_coupling_eQVzz/h_MHz": {"HSE06": 0.4, "DD-PBE0": 0.4, "r²SCAN": 0.39, "PBEsol": 0.39}, "η_in_HSE06": 0.5}], "agreement_between_methods": {"about": "Each is against HSE06. The overlap is 1 − Σ|s − s′|/Σ(|s| + |s′|) over all atoms, and is 1 where their spins are the same. The counts and the mean are over the shells above that have a principal value of 5 MHz or more in HSE06, and the mean is of the changes' sizes, in the principal value whose axis lies nearest to that of HSE06's largest. DD-PBE0 has nearly HSE06's share of exact exchange in this host, so their agreement is little test.", "DD-PBE0": {"overlap_of_the_atoms'_spins": 0.99, "shells_with_the_same_sign_of_a": "8 of 8", "same_strongest_shell": true, "mean_change_in_the_largest_principal_value_percent": 3}, "r²SCAN": {"overlap_of_the_atoms'_spins": 0.86, "shells_with_the_same_sign_of_a": "8 of 8", "same_strongest_shell": true, "mean_change_in_the_largest_principal_value_percent": 7}, "PBEsol": {"overlap_of_the_atoms'_spins": 0.78, "shells_with_the_same_sign_of_a": "8 of 8", "same_strongest_shell": true, "mean_change_in_the_largest_principal_value_percent": 36}}, "host_crystal": {"space_group": "F-43m", "primitive_cell_Å": ["1.8049 -1.8049 0.0000", "-1.8049 0.0000 -1.8049", "1.8049 1.8049 0.0000"], "supercell_matrix": [[-3, 0, 3], [-3, 0, -3], [-3, -6, -3]], "nearest_image_Å": 10.8}, "run_times": ["a rough start in PBEsol or PBEsol+U, an HSE06 relaxation, and the couplings in HSE06 and then in the three other methods, in VASP (216 atoms): 2,281 s on 16 vCPUs (Intel Xeon)."]}